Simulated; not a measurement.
{"material": "amorphous SiO₂/largely crystalline HfO₂ with an oxide layer of 50% Dy and 50% Gd, at 3.6×10¹⁴ cations/cm²", "family": "thinner and thicker dipole layers between amorphous silica and largely crystalline hafnia", "design": {"dopant": "Dy", "codopant": "Gd", "share": 50, "cations": 4}, "added_cations_1e14_per_cm2": {"Dy": 1.81, "Gd": 1.81}, "method": "Learned potentials made this structure. NEP89 quenched the two films, and PET-MAD relaxed them, and then, with every mass set to 25 u, melted the middle of the stack at 5000 K, held it at 3200 K for 4.5 ps, cooled it to 1400 K in 9 ps and then to 100 K, and relaxed it. r²SCAN in VASP at 420 eV (PAW, Γ point, dipole correction) then relaxed it for up to 12 steps, towards 0.12 eV/Å. Atoms tagged 0 stayed where the potentials put them, and those tagged 2 moved as one body. A threshold shift is the vacuum step of a blank, which is the same stack with a layer of HfO₂, less this stack's. The learned potential is poor for open 4f shells, so it melted Y in place of Dy, and only the DFT relaxation tells the two apart. There Dy is trivalent, with its 4f electrons held in the core, so their levels are left out of the gap. The learned potential is poor for open 4f shells, so it melted Y in place of Gd, and only the DFT relaxation tells the two apart. There Gd is trivalent, with its 4f electrons held in the core, so their levels are left out of the gap. Our DFT code has no PAW file of Eu, Gd or Yb with 4f in the core, so VASP calculated these cells. The undoped ones are our DFT code's. The blank's layer has as many cations as this one. What HSE06 adds to the blank is taken from a blank with eight. No cell was tested for whether bonds still join the silica to the hafnia.", "check_against_measurements": "At this dose the method failed its check. With La, Al and Y, mean shifts from the blank were 0.165 V off, where predicting no shift gives 0.166, though the three came out in the measured order. From the stack with no layer, which wasn't the check's zero, they were 0.05 V off. The measured values were interpolated or scaled from other doses, and the other elements and quantities are unchecked at this one. Measured with Dy alone, in other stacks: about −0.25 V from a 1 nm cap, of which an unknown share reached the interface (Van Elshocht et al., Journal of Vacuum Science and Technology B 27, 209, 2009). Measured with Gd alone, in other stacks: about −0.35 V from a cap of unknown dose, though +0.11 V without the gate's silicon overlayer (Caraveo-Frescas et al., Applied Physics Letters, 2012).", "limits": "There is no silicon channel, gate metal or fixed charge, and the layer was put at the interface by hand. The potentials have no explicit long-range electrostatics. PET-MAD's energies favour large dipoles more than r²SCAN's do, so it probably exaggerates differences between layers. The slab's free faces can set its gap. The melt's height is fixed by an assumed volume for each oxide, which the added thickness mostly repeats.", "note": "This is one small glass. Its step scatters from glass to glass by 0.6 to 1.2 V, depending on the layer, so only the mean of many is a prediction. A state's shares are of its weight inside VASP's PAW spheres, and another division would give other shares.", "caution": "Some of these results are doubtful; see the notes after them.", "zero_of_the_shifts": "The blank only adds HfO₂ to HfO₂, which should shift nothing, yet its vacuum step lies 0.21 ± 0.05 V from that of the stack with no layer, for an unknown cause. So the zero of these shifts is unsure by about that much, and those from the blank were mostly more negative than the measured ones.", "threshold_shift_of_all_cells_V": {"mean": -0.305, "standard_error": 0.072, "cells": 127, "mean_from_the_stack_with_no_layer": -0.09}, "r2SCAN": {"vacuum_step_hafnia_less_silica_eV": -2.61, "slab_gap_eV": 3.382, "highest_filled_state_shares": {"O": 0.98, "Si": 0.0, "Hf": 0.01, "Dy": 0.01, "Gd": 0.0}, "lowest_empty_state_shares": {"O": 0.14, "Si": 0.0, "Hf": 0.86, "Dy": 0.0, "Gd": 0.0}, "threshold_shift_V": 0.731, "largest_force_left_eV_per_angstrom": 0.09, "dopants": {"Dy": {"effective_coordination_number": 4.68, "oxygen_bond_angstrom": 2.242, "share_of_its_oxygens_on_Si": 0.5, "share_of_its_oxygens_on_Hf": 0.5}, "Gd": {"effective_coordination_number": 4.91, "oxygen_bond_angstrom": 2.251, "share_of_its_oxygens_on_Si": 0.6, "share_of_its_oxygens_on_Hf": 0.7}}, "Si_O_Si_bridges": 39, "oxygens_on_one_Si": 18, "O_O_bonds": 0}, "structure_from_the_learned_potentials": {"cell_angstrom": [10.5, 10.5, 28.0], "elements": "O Si Si O O Si Si O O Si O O O O O O Si Si O O O O O Si O O O O O Si O O Si Si Si O O O O O Si O Si O O Si O Si O O O O O O Si Si Si O Si O Si O O O O O Si Si Si O O O O O Hf O O O O O Hf O Hf O Hf O O O O Hf O O O O O Hf O Hf Hf O Hf O O Hf Hf O O O O Hf O O Hf O O Hf Hf O Hf Hf O Hf Hf O O O Hf O O O O Hf O Hf O O Hf Hf O O O O O O Dy O O O Gd O Dy O Gd O", "tags": "1000100101101101111100110000111110100111001011001001100111001011001001112222122121212212112222211222212112121122122112121111112121122112221111111111111111", "positions_angstrom": [[10.334, 4.022, 9.564], [0.858, 0.258, 6.575], [0.683, 7.931, 6.228], [0.767, 7.976, 7.858], [8.012, 4.417, 13.507], [5.648, 7.048, 6.482], [1.409, 3.101, 6.64], [1.956, 6.81, 12.19], [6.904, 7.275, 5.43], [4.972, 0.63, 13.914], [8.476, 7.428, 13.028], [8.52, 2.298, 8.103], [3.926, 0.723, 15.169], [2.644, 9.215, 12.807], [2.857, 6.079, 7.947], [0.186, 8.8, 12.337], [0.982, 6.299, 15.553], [4.086, 3.27, 13.226], [0.797, 6.386, 9.71], [1.771, 8.832, 10.25], [10.346, 3.455, 6.382], [1.143, 9.414, 5.693], [2.462, 3.229, 13.246], [9.139, 8.836, 12.778], [4.306, 6.373, 5.826], [8.108, 4.556, 6.881], [7.948, 8.412, 7.514], [8.141, 2.042, 5.63], [8.332, 9.722, 11.702], [7.89, 2.683, 9.6], [9.456, 5.543, 11.472], [2.936, 4.91, 18.456], [5.26, 8.326, 14.263], [8.178, 8.204, 5.894], [8.314, 10.071, 10.123], [1.36, 10.481, 8.098], [1.685, 6.778, 5.7], [4.669, 1.779, 12.83], [6.917, 9.357, 9.533], [0.193, 3.129, 17.31], [8.206, 0.493, 6.183], [6.148, 6.028, 7.63], [9.013, 4.16, 12.221], [6.993, 0.261, 7.278], [2.402, 5.527, 15.534], [1.678, 8.392, 11.851], [1.627, 2.932, 8.228], [8.802, 3.104, 6.706], [9.787, 9.615, 9.489], [5.395, 8.51, 7.211], [6.852, 3.969, 9.132], [8.282, 3.254, 11.09], [3.669, 6.73, 10.209], [9.749, 0.4, 6.698], [2.838, 5.842, 6.353], [1.316, 3.352, 9.748], [9.904, 5.563, 9.918], [4.15, 8.428, 15.452], [6.639, 9.308, 7.947], [1.596, 1.596, 6.007], [1.145, 2.456, 12.619], [2.412, 4.269, 6.068], [5.206, 9.654, 13.333], [7.804, 1.12, 10.049], [9.667, 7.594, 5.704], [8.064, 9.692, 5.188], [2.407, 6.005, 9.485], [0.899, 9.18, 8.949], [7.376, 5.182, 8.199], [8.605, 5.958, 9.006], [10.35, 3.437, 12.776], [2.422, 4.491, 10.1], [4.527, 6.555, 21.0], [4.197, 8.305, 22.811], [3.049, 10.055, 22.385], [7.006, 4.805, 22.765], [5.116, 7.014, 13.361], [9.45, 8.308, 22.808], [7.049, 10.058, 20.805], [3.666, 10.329, 18.076], [0.385, 1.305, 21.279], [6.19, 8.37, 19.011], [5.642, 4.804, 21.286], [10.085, 5.418, 15.322], [3.052, 3.055, 22.383], [1.754, 4.81, 22.761], [0.878, 7.739, 14.92], [7.055, 6.549, 20.803], [5.814, 2.857, 16.946], [7.196, 10.326, 18.723], [4.525, 3.055, 20.992], [4.523, 10.058, 21.0], [9.776, 6.559, 20.995], [1.752, 1.305, 22.751], [9.45, 4.81, 22.811], [1.771, 9.876, 18.586], [3.033, 8.002, 18.232], [8.305, 6.556, 22.388], [5.64, 1.307, 21.29], [9.448, 1.301, 22.807], [8.303, 3.056, 22.393], [0.933, 1.105, 13.403], [1.799, 3.059, 20.799], [1.722, 3.22, 18.65], [3.82, 6.213, 12.087], [7.055, 3.056, 20.807], [8.427, 1.54, 18.691], [9.775, 3.059, 21.003], [0.858, 1.246, 19.088], [7.776, 10.096, 15.504], [9.769, 10.055, 20.99], [7.008, 8.305, 22.757], [9.906, 1.227, 17.284], [1.799, 10.052, 20.798], [1.804, 6.555, 20.798], [7.093, 3.188, 18.579], [6.918, 6.363, 18.605], [4.194, 1.31, 22.811], [4.738, 8.454, 17.331], [3.052, 6.554, 22.386], [3.1, 2.597, 17.343], [4.54, 1.282, 17.008], [1.811, 6.536, 18.761], [5.376, 6.519, 17.213], [0.486, 4.849, 19.187], [8.238, 6.589, 17.12], [0.39, 4.809, 21.284], [0.626, 6.457, 17.2], [1.756, 8.307, 22.755], [6.05, 10.169, 17.006], [0.654, 8.32, 19.213], [8.303, 10.055, 22.387], [7.006, 1.31, 22.766], [9.597, 5.008, 17.455], [8.056, 3.866, 16.753], [4.196, 4.801, 22.806], [0.389, 8.309, 21.28], [5.638, 8.306, 21.287], [8.313, 4.833, 19.036], [5.862, 1.345, 19.1], [5.791, 4.716, 19.131], [6.721, 8.308, 15.055], [8.743, 1.424, 15.686], [8.631, 9.873, 17.346], [1.351, 9.796, 14.444], [6.452, 0.937, 14.597], [0.904, 10.4, 16.833], [4.478, 4.384, 12.138], [8.167, 6.381, 14.738], [4.848, 3.68, 14.628], [4.097, 4.676, 16.549], [9.21, 9.616, 14.233], [7.185, 2.97, 15.003], [1.342, 2.286, 10.957]]}, "structure_after_r2SCAN": {"cell_angstrom": [10.5, 10.5, 28.0], "elements": "O Si Si O O Si Si O O Si O O O O O O Si Si O O O O O Si O O O O O Si O O Si Si Si O O O O O Si O Si O O Si O Si O O O O O O Si Si Si O Si O Si O O O O O Si Si Si O O O O O Hf O O O O O Hf O Hf O Hf O O O O Hf O O O O O Hf O Hf Hf O Hf O O Hf Hf O O O O Hf O O Hf O O Hf Hf O Hf Hf O Hf Hf O O O Hf O O O O Hf O Hf O O Hf Hf O O O O O O Dy O O O Gd O Dy O Gd O", "tags": "1000100101101101111100110000111110100111001011001001100111001011001001112222122121212212112222211222212112121122122112121111112121122112221111111111111111", "positions_angstrom": [[10.324, 4.054, 9.547], [0.858, 0.258, 6.575], [0.683, 7.931, 6.228], [0.767, 7.976, 7.858], [7.893, 4.502, 13.417], [5.648, 7.048, 6.482], [1.409, 3.101, 6.64], [1.992, 6.919, 12.241], [6.904, 7.275, 5.43], [4.869, 0.682, 13.84], [8.479, 7.521, 12.999], [8.52, 2.298, 8.103], [3.774, 0.766, 15.074], [2.654, 9.364, 12.783], [2.857, 6.079, 7.947], [0.196, 8.885, 12.365], [0.891, 6.436, 15.486], [3.953, 3.324, 13.218], [0.798, 6.41, 9.732], [1.769, 8.859, 10.258], [10.346, 3.455, 6.382], [1.143, 9.414, 5.693], [2.344, 3.246, 13.245], [9.15, 8.94, 12.787], [4.306, 6.373, 5.826], [8.108, 4.556, 6.881], [7.948, 8.412, 7.514], [8.141, 2.042, 5.63], [8.342, 9.813, 11.706], [7.869, 2.68, 9.582], [9.424, 5.58, 11.449], [2.777, 5.041, 18.393], [5.212, 8.425, 14.215], [8.178, 8.204, 5.894], [8.308, 10.088, 10.112], [1.36, 10.481, 8.098], [1.685, 6.778, 5.7], [4.586, 1.862, 12.785], [6.923, 9.34, 9.538], [0.056, 3.264, 17.244], [8.206, 0.493, 6.183], [6.148, 6.028, 7.63], [8.949, 4.208, 12.187], [6.993, 0.261, 7.278], [2.3, 5.63, 15.514], [1.682, 8.496, 11.868], [1.627, 2.932, 8.228], [8.802, 3.104, 6.706], [9.785, 9.618, 9.494], [5.395, 8.51, 7.211], [6.852, 3.969, 9.132], [8.275, 3.256, 11.067], [3.648, 6.765, 10.205], [9.749, 0.4, 6.698], [2.838, 5.842, 6.353], [1.297, 3.366, 9.737], [9.894, 5.592, 9.9], [4.082, 8.552, 15.387], [6.639, 9.308, 7.947], [1.596, 1.596, 6.007], [1.026, 2.486, 12.615], [2.412, 4.269, 6.068], [5.171, 9.721, 13.241], [7.76, 1.124, 10.022], [9.667, 7.594, 5.704], [8.064, 9.692, 5.188], [2.398, 6.012, 9.478], [0.899, 9.18, 8.949], [7.376, 5.182, 8.199], [8.594, 5.976, 8.995], [10.255, 3.487, 12.803], [2.407, 4.502, 10.099], [4.387, 6.71, 20.908], [4.057, 8.459, 22.719], [2.908, 10.21, 22.293], [6.866, 4.96, 22.673], [5.138, 7.059, 13.381], [9.31, 8.463, 22.716], [6.908, 10.213, 20.714], [3.544, 10.446, 17.968], [0.244, 1.46, 21.187], [6.044, 8.512, 18.94], [5.501, 4.959, 21.195], [9.977, 5.584, 15.244], [2.911, 3.21, 22.291], [1.613, 4.965, 22.669], [0.904, 7.897, 14.902], [6.914, 6.704, 20.712], [5.696, 2.944, 16.911], [7.057, 10.483, 18.652], [4.384, 3.21, 20.9], [4.383, 10.213, 20.909], [9.635, 6.714, 20.903], [1.612, 1.46, 22.659], [9.309, 4.965, 22.72], [1.657, 10.014, 18.514], [2.891, 8.137, 18.14], [8.164, 6.71, 22.296], [5.499, 1.462, 21.198], [9.307, 1.456, 22.715], [8.162, 3.211, 22.301], [0.788, 1.144, 13.409], [1.659, 3.214, 20.707], [1.576, 3.362, 18.569], [3.824, 6.308, 12.075], [6.914, 3.211, 20.715], [8.274, 1.7, 18.606], [9.635, 3.214, 20.911], [0.706, 1.391, 19.028], [7.707, 10.204, 15.47], [9.629, 10.21, 20.898], [6.868, 8.46, 22.665], [9.782, 1.362, 17.233], [1.659, 10.207, 20.706], [1.663, 6.71, 20.707], [6.963, 3.332, 18.509], [6.79, 6.503, 18.527], [4.053, 1.465, 22.719], [4.615, 8.591, 17.275], [2.911, 6.709, 22.294], [2.984, 2.698, 17.322], [4.411, 1.398, 16.899], [1.674, 6.683, 18.676], [5.259, 6.661, 17.151], [0.344, 5.0, 19.112], [8.123, 6.734, 17.079], [0.25, 4.964, 21.192], [0.494, 6.585, 17.13], [1.616, 8.462, 22.663], [5.929, 10.302, 16.959], [0.528, 8.465, 19.136], [8.162, 10.209, 22.295], [6.865, 1.464, 22.674], [9.465, 5.152, 17.381], [7.91, 4.028, 16.678], [4.055, 4.956, 22.714], [0.248, 8.464, 21.188], [5.497, 8.461, 21.195], [8.181, 4.968, 18.961], [5.721, 1.481, 19.048], [5.657, 4.859, 19.053], [6.652, 8.45, 15.031], [8.62, 1.544, 15.648], [8.522, 10.021, 17.322], [1.451, 9.94, 14.476], [6.316, 0.991, 14.592], [0.797, 10.557, 16.8], [4.373, 4.465, 12.171], [7.983, 6.456, 14.657], [4.679, 3.7, 14.647], [3.978, 4.794, 16.537], [9.142, 9.693, 14.254], [7.054, 3.063, 14.926], [1.266, 2.32, 10.969]]}, "notes_on_the_results": {"known_limit": "Where our DFT code holds a lanthanide's 4f shell in the core, it uses pslibrary's PAW files with an added f projector. That projector was set by agreement with VASP, so a repeat in VASP isn't wholly independent. "}, "run_times": ["melt and quench of 2 cells with the learned potential PET-MAD, 64 runs (154 atoms): 1,922 to 4,210 s each on 4 vCPUs (AMD EPYC, Intel Xeon).", "r²SCAN relaxation in VASP, 128 runs (154 atoms): 624 to 10,352 s each on 16 vCPUs (AMD EPYC, Intel Xeon).", "HSE06 single point in VASP, 4 runs (154 atoms): 999 to 1,909 s each on 16 vCPUs (AMD EPYC, Intel Xeon)."]}